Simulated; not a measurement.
{"formula": "La4Co", "space_group": "I4_1/amd", "property": "orbital make-up of the electronic states", "method": {"name": "r²SCAN, with Löwdin's projections of the states", "program": "our DFT code", "known_error": "In our tests on 61 crystals, our DFT code and VASP agreed within 0.05 eV on a centre and 1 point on a share nine times in ten, but another choice of orbitals often changes a share by 10 to 60% of itself, and typically moves a centre by 0.1 eV, or by 0.3 for an early metal's d and 0.7 for a metal's p."}, "notes": ["Our DFT code projects the states on free atoms' orbitals, made orthogonal by Löwdin's method, and our own script averages over energy, so counts and shares are approximate.", "A shell's centre is the mean energy of the middle 80% of its filled states, over all its element's atoms, and its marks are the means around their 10% and 90% points. Its count includes its share of the bonds, so a formally empty shell has one too.", "Energies are from the Fermi level, and states are counted down to −12 eV, or −17 for La 5d. A shell may have gaps between its marks, so its centre is a mean and needn't be a level. Weight in a distant band can pull a mark far out, and the centre too.", "Densities of states are of both spins, and are converged to about 5%, except beside narrow peaks and in dips. Those at the Fermi level are averaged over about 0.1 eV, so beside a steep edge they take in its tail.", "The rest of the states lies in shells that aren't named, such as most elements' outer s, or in no orbital, as between the atoms. Most metals' empty p shells aren't projected on, so their neighbours' counts and shares take in part of that weight.", "The d shell of La is wide enough to take in part of the neighbours' states, so its weight in the filled states and at the Fermi level can be too high.", "The f shell of La is empty in the free atom, so its count is mixed in from other states, and its weight in the filled states and at the Fermi level depends much on the projection."], "values": {"filled_shells": {"La 5d": {"electrons_per_atom": 2.3, "centre_eV": -1.26, "lower_mark_eV": -2.4, "upper_mark_eV": -0.2}, "La 4f": {"electrons_per_atom": 0.1, "centre_eV": -1.31, "lower_mark_eV": -2.3, "upper_mark_eV": -0.2}, "Co 3d": {"electrons_per_atom": 7.9, "centre_eV": -1.99, "lower_mark_eV": -2.4, "upper_mark_eV": -1.2}}, "states_at_the_fermi_level_per_eV_per_atom": 1.18, "mean_states_per_eV_per_atom_in_ranges_from_the_fermi_level": {"−1.5 to 0 eV": 1.11, "−0.3 to 0 eV": 0.96, "0 to 0.3 eV": 1.17, "0 to 1.5 eV": 1.55}, "shares_at_the_fermi_level_percent": {"La 5d": 77, "La 4f": 8, "Co 3d": 5, "the rest": 10}, "states_at_the_fermi_level_per_eV_per_atom_of_its_element": {"La 5d": 1.14, "La 4f": 0.11, "Co 3d": 0.32}}, "structure": {"origin_choice": 2, "cell": {"a": 8.68, "c": 8.733}, "sites": [["La", "16h", 0, 0.0375, 0.2086], ["Co", "4a", 0, 0.75, 0.125]], "relaxed_in": "r²SCAN", "starting_structure": "a calculated one from the Alexandria database"}, "ground_state": {"method": "r²SCAN", "program": "our DFT code", "energy_above_hull_meV_per_atom": 0, "magnetic_order": "none"}, "notes_on_the_results": {"notes": ["Within 1.5 eV of the Fermi level the density of states, per eV and atom and averaged over about 0.1 eV, is highest (2.06) at +1.20 eV. Within 1.5 eV of the Fermi level it is lowest (0.84) at −1.40 eV."]}, "run_times": {"this_property": ["Our DFT code, r²SCAN single point with density of states (10 atoms, 6×6×6 k-mesh, 11×11×11 k-mesh for the density of states): 30 s on 16 vCPUs (AMD EPYC)."]}}